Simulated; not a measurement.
{"material": "Ta on InAs(001)", "family": "semiconductors under one contact", "design": {"semiconductor": "InAs", "face": "(001)", "contact": "Ta"}, "name": "Ta on InAs(001)", "semiconductor": "InAs", "semiconductor_face": "(001)", "contact": "Ta", "contact_structure": "bcc", "contact_space_group": "Im-3m", "spin": "none, so any magnetic order is left out", "terminating_element": null, "segregated_element": null, "method": "Periodic cells of alternating semiconductor and contact, each with two interfaces and its own orientation of the contact, which takes the strain. The learned potential PET-MAD chose each cell's endings and arrangement. Our DFT code then relaxed all but the semiconductor's middle in r²SCAN (PAW, 480 eV). A barrier joins r²SCAN's Fermi level to the bulk's HSE06 band edges through the electrostatic potential in that middle, with spin–orbit coupling in the valence edge. It and the interface energy are means of the cell's two interfaces. The interface energy is against the bulk semiconductor and the strained contact, whose strain energy is the learned potential's, at the chemical potentials given, and against the pure element for any added atoms. A relaxation has settled once its forces are under 0.12 eV/Å and the next step promises under 0.03 eV, or once they are under 0.35 eV/Å and two steps have gained under 0.03 eV.", "check_against_measurements": {"summary": "The calculated electron barriers were compared with 84 published values, for cleanly laid metals and a few silicides on 16 semiconductors, and their difference between two semiconductors under one contact was 0.42 eV off (root mean square), or 0.38 eV without two partly finished cases. Diamond, SiC, GaN and ZnO were then set aside, as their barriers had been 0.6 to 1.2 eV off in separate checks of changing the contact, and on the other eleven it was 0.30 eV off, against 0.58 eV for predicting none, with barriers that were 0.16 eV too low on average, and nearly 0.4 eV on ZnS, ZnTe and CdTe. The difference between two contacts on one III–V crystal was worse than predicting none, and so was that between two nitrides or other such compounds on Si or Ge. On Ge, counting a later comparison, six of the seven contacts that were calculated under 0.35 eV measure 0.49 to 0.60. The ordered alloys, InAs, GaSb, AlSb, AlP, BP, BAs, BeTe, CdSe, the polar faces of CdS, compound contacts on any of these but Si and Ge, hole barriers, interface energies and the effect of changing the face are unchecked.", "properties": {"electron barrier": {"bar": "missed, with an error in a change of 0.42 eV, against a bar of 0.40 and 1.50 for predicting no change, once two partly finished cases are counted", "least_change_taken_as_resolved": "0.45 eV"}}, "failed": {"a barrier's change between two contacts on one III–V crystal": "an error in a change of 0.22 eV, against a bar of 0.40 and 0.17 for predicting no change", "a barrier's change between two nitrides or other such compounds on Si or Ge": "an error in a change of 0.36 eV, against a bar of 0.40 and 0.26 for predicting no change"}}, "notes": ["a negative interface energy may mean that the two crystals gain by reacting, or may come from a free chemical potential's being put in the middle of its range. The barrier is that of the arrangements found, and another search could give a different one", "arsenic's chemical potential is against its layers as r²SCAN relaxed them, which lie much further apart than in grey arsenic", "every interface is clean and at 0 K; the search lets the outer 3 to 4 Å of each crystal mix, which for a reactive metal can take up most or all of the contact, as that may be only 11 Å thick", "the search is short and can miss the lowest arrangement, and the barriers have no image lowering or band bending", "the k-mesh is shifted to leave out the zone's centre, so states at a band's very edge aren't sampled; a negative barrier means that the Fermi level lies in the band, and its size is rough", "VASP supplied the band edges' small steps from the k-mesh to the true extrema, and the spin–orbit shift"], "caution": "Some of these results are doubtful; see the notes after them.", "electron_barrier_eV": -0.47, "hole_barrier_eV": 0.72, "hse06_band_gap_eV": 0.25, "interface_energy_J_per_m2": -0.21, "values_are": "means over the cells", "cells_without_a_result": 0, "barrier_standard_error_eV": 0.14, "barrier_standard_error_is": "from the 0.14 eV by which such a contact's cells usually scatter", "chemical_potentials_against_the_elements_eV": {"In": -0.39, "As": -0.39, "Ta": 0.0}, "cells": [{"contact_face": "(100)", "contact_strains_percent": [3.3, 3.3], "area_angstrom2": 93.3, "formula": "As44In35Ta64", "electron_barrier_eV": -0.47, "hole_barrier_eV": 0.72, "interface_energy_J_per_m2": -0.21, "k_mesh": [4, 4, 1], "largest_force_eV_per_angstrom": 0.028, "relaxation_settled": true, "thickest_mixed_layer_angstrom": 0.0, "contact_atoms": 64, "contact_atoms_over_3.6_angstrom_from_the_semiconductors": 34, "structure_from_the_learned_potential": {"lattice_angstrom": [[4.319, 8.638, 0.0], [-8.638, 4.319, 0.0], [3.083, 2.183, 35.776]], "species": ["Ta", "Ta", "Ta", "Ta", "Ta", "Ta", "Ta", "Ta", "Ta", "Ta", "Ta", "Ta", "Ta", "Ta", "Ta", "Ta", "Ta", "Ta", "Ta", "Ta", "Ta", "Ta", "Ta", "Ta", "As", "As", "As", "As", "As", "As", "As", "In", "In", "In", "In", "In", "As", "As", "As", "As", "As", "In", "In", "In", "In", "In", "As", "As", "As", "As", "As", "In", "In", "In", "In", "In", "As", "As", "As", "As", "As", "In", "In", "In", "In", "In", "As", "As", "As", "As", "As", "In", "In", "In", "In", "In", "As", "As", "As", "As", "As", "In", "In", "In", "In", "In", "As", "As", "As", "As", "As", "In", "In", "In", "In", "In", "As", "As", "As", "As", "As", "As", "As", "Ta", "Ta", "Ta", "Ta", "Ta", "Ta", "Ta", "Ta", "Ta", "Ta", "Ta", "Ta", "Ta", "Ta", "Ta", "Ta", "Ta", "Ta", "Ta", "Ta", "Ta", "Ta", "Ta", "Ta", "Ta", "Ta", "Ta", "Ta", "Ta", "Ta", "Ta", "Ta", "Ta", "Ta", "Ta", "Ta", "Ta", "Ta", "Ta", "Ta"], "cartesian_positions_angstrom": [[1.379, 2.922, -14.716], [0.308, 6.168, -14.716], [-2.947, 5.087, -14.723], [-6.192, 3.997, -14.709], [-0.781, 9.401, -14.711], [-1.852, 1.833, -14.713], [-4.024, 8.33, -14.707], [3.548, 7.238, -14.689], [-0.783, 4.018, -13.211], [-5.119, 6.141, -13.205], [1.387, 8.316, -13.167], [-4.033, 2.932, -13.167], [-1.86, 7.246, -13.162], [-2.919, 10.488, -13.144], [2.456, 5.081, -13.122], [0.316, 0.742, -13.082], [1.374, 2.937, -11.612], [-1.852, 1.84, -11.6], [0.303, 6.186, -11.546], [-2.963, 5.094, -11.545], [-0.75, 9.386, -11.454], [3.587, 7.234, -11.46], [-4.035, 8.331, -11.436], [-6.229, 4.012, -11.416], [-0.809, 3.946, -10.492], [-5.159, 6.202, -10.508], [-3.976, 2.922, -10.469], [1.518, 8.346, -10.412], [-2.89, 10.44, -10.42], [-1.873, 7.202, -10.406], [2.39, 5.088, -10.334], [-8.231, 4.272, -8.8], [-4.231, 8.658, -8.395], [-0.336, 8.784, -8.44], [0.364, 4.339, -8.132], [-5.212, 4.295, -8.254], [-0.016, 10.835, -6.836], [-4.335, 6.455, -6.902], [-4.316, 10.89, -6.941], [0.04, 2.021, -6.969], [0.005, 6.602, -6.91], [2.16, 6.478, -5.344], [-2.16, 2.16, -5.344], [-2.16, 6.478, -5.344], [-2.16, 10.797, -5.344], [-6.478, 6.478, -5.344], [2.16, 8.638, -3.818], [-2.16, 4.319, -3.818], [-2.16, 8.638, -3.818], [-6.478, 4.319, -3.818], [2.16, 4.319, -3.818], [-4.319, 8.638, -2.29], [0.0, 0.0, -2.29], [0.0, 4.319, -2.29], [0.0, 8.638, -2.29], [-4.319, 4.319, -2.29], [-4.319, 10.797, -0.764], [0.0, 2.16, -0.764], [0.0, 6.478, -0.764], [-4.319, 2.16, -0.764], [-4.319, 6.478, -0.764], [-2.16, 6.478, 0.764], [-2.16, 10.797, 0.764], [-6.478, 6.478, 0.764], [2.16, 6.478, 0.764], [-2.16, 2.16, 0.764], [-2.16, 8.638, 2.29], [-6.478, 4.319, 2.29], [2.16, 4.319, 2.29], [2.16, 8.638, 2.29], [-2.16, 4.319, 2.29], [0.0, 4.319, 3.818], [0.0, 8.638, 3.818], [-4.319, 4.319, 3.818], [-4.319, 8.638, 3.818], [4.319, 8.638, 3.818], [0.0, 6.478, 5.344], [-4.319, 2.16, 5.344], [-4.319, 6.478, 5.344], [-4.319, 10.797, 5.344], [0.0, 2.16, 5.344], [-6.439, 6.455, 6.843], [2.156, 6.452, 6.847], [-2.183, 2.202, 6.812], [-2.165, 6.551, 6.888], [-2.176, 10.748, 6.885], [-6.306, 8.628, 8.379], [2.151, 8.67, 8.343], [-2.151, 4.344, 8.387], [-6.376, 4.278, 8.408], [-2.351, 8.651, 8.58], [0.088, 3.593, 9.547], [0.05, 0.736, 9.644], [-0.035, 8.816, 9.781], [-4.23, 4.205, 10.037], [-4.478, 8.582, 10.402], [-1.016, 10.463, 11.939], [-3.081, 6.237, 11.979], [0.147, 7.206, 11.986], [3.399, 8.238, 11.996], [-2.036, 2.922, 12.01], [1.228, 4.085, 12.038], [-6.356, 5.171, 12.042], [-4.204, 4.03, 12.984], [-5.236, 7.336, 13.036], [1.222, 9.41, 13.057], [0.13, 1.865, 13.07], [-0.975, 5.102, 13.092], [-3.074, 11.59, 13.135], [2.311, 6.182, 13.147], [-2.026, 8.343, 13.17], [-4.167, 9.432, 14.666], [0.141, 7.269, 14.728], [-0.925, 10.506, 14.726], [-3.113, 6.183, 14.733], [-6.344, 5.12, 14.74], [-2.026, 2.936, 14.743], [3.395, 8.364, 14.75], [1.203, 4.018, 14.759], [2.307, 6.187, 16.277], [-3.091, 11.581, 16.282], [-0.947, 5.106, 16.292], [-2.019, 8.349, 16.282], [-4.184, 4.028, 16.285], [-5.256, 7.277, 16.277], [1.219, 9.425, 16.284], [0.141, 1.869, 16.294], [-2.023, 2.949, 17.884], [3.384, 8.347, 17.886], [-6.331, 5.107, 17.883], [-0.936, 10.511, 17.882], [0.141, 7.267, 17.882], [1.225, 4.026, 17.89], [-4.176, 9.426, 17.896], [-3.106, 6.186, 17.876], [-4.18, 4.03, 19.48], [1.22, 9.433, 19.467], [0.15, 1.866, 19.472], [-3.088, 11.589, 19.462], [-2.021, 8.346, 19.457], [-0.943, 5.104, 19.465], [2.303, 6.186, 19.457], [-5.255, 7.258, 19.457]]}, "structure_relaxed_in_r2scan": {"lattice_angstrom": [[4.319, 8.638, 0.0], [-8.638, 4.319, 0.0], [3.099, 2.16, 35.725]], "species": ["Ta", "Ta", "Ta", "Ta", "Ta", "Ta", "Ta", "Ta", "Ta", "Ta", "Ta", "Ta", "Ta", "Ta", "Ta", "Ta", "Ta", "Ta", "Ta", "Ta", "Ta", "Ta", "Ta", "Ta", "As", "As", "As", "As", "As", "As", "As", "In", "In", "In", "In", "In", "As", "As", "As", "As", "As", "In", "In", "In", "In", "In", "As", "As", "As", "As", "As", "In", "In", "In", "In", "In", "As", "As", "As", "As", "As", "In", "In", "In", "In", "In", "As", "As", "As", "As", "As", "In", "In", "In", "In", "In", "As", "As", "As", "As", "As", "In", "In", "In", "In", "In", "As", "As", "As", "As", "As", "In", "In", "In", "In", "In", "As", "As", "As", "As", "As", "As", "As", "Ta", "Ta", "Ta", "Ta", "Ta", "Ta", "Ta", "Ta", "Ta", "Ta", "Ta", "Ta", "Ta", "Ta", "Ta", "Ta", "Ta", "Ta", "Ta", "Ta", "Ta", "Ta", "Ta", "Ta", "Ta", "Ta", "Ta", "Ta", "Ta", "Ta", "Ta", "Ta", "Ta", "Ta", "Ta", "Ta", "Ta", "Ta", "Ta", "Ta"], "cartesian_positions_angstrom": [[1.35, 2.951, -14.72], [0.279, 6.197, -14.72], [-2.97, 5.119, -14.732], [-6.224, 4.03, -14.702], [-0.807, 9.431, -14.706], [-1.879, 1.856, -14.72], [-4.046, 8.359, -14.702], [3.524, 7.275, -14.691], [-0.822, 4.048, -13.202], [-5.127, 6.183, -13.194], [1.359, 8.351, -13.163], [-4.06, 2.965, -13.174], [-1.891, 7.272, -13.153], [-2.949, 10.529, -13.142], [2.433, 5.117, -13.129], [0.277, 0.778, -13.076], [1.344, 2.966, -11.639], [-1.858, 1.85, -11.601], [0.265, 6.219, -11.544], [-3.0, 5.13, -11.54], [-0.785, 9.418, -11.449], [3.562, 7.258, -11.498], [-4.042, 8.369, -11.44], [-6.242, 4.05, -11.459], [-0.844, 3.959, -10.476], [-5.21, 6.243, -10.468], [-4.001, 2.946, -10.437], [1.48, 8.344, -10.399], [-2.924, 10.49, -10.391], [-1.903, 7.233, -10.354], [2.38, 5.132, -10.311], [-8.269, 4.23, -8.809], [-4.237, 8.621, -8.417], [-0.373, 8.851, -8.448], [0.297, 4.372, -8.124], [-5.324, 4.298, -8.25], [-0.01, 10.883, -6.822], [-4.331, 6.42, -6.897], [-4.316, 10.855, -6.919], [0.03, 2.032, -6.964], [0.0, 6.65, -6.896], [2.16, 6.478, -5.344], [-2.16, 2.16, -5.344], [-2.16, 6.478, -5.344], [-2.16, 10.797, -5.344], [-6.478, 6.478, -5.344], [2.16, 8.638, -3.818], [-2.16, 4.319, -3.818], [-2.16, 8.638, -3.818], [-6.478, 4.319, -3.818], [2.16, 4.319, -3.818], [-4.319, 8.638, -2.29], [0.0, 0.0, -2.29], [0.0, 4.319, -2.29], [0.0, 8.638, -2.29], [-4.319, 4.319, -2.29], [-4.319, 10.797, -0.764], [0.0, 2.16, -0.764], [0.0, 6.478, -0.764], [-4.319, 2.16, -0.764], [-4.319, 6.478, -0.764], [-2.16, 6.478, 0.764], [-2.16, 10.797, 0.764], [-6.478, 6.478, 0.764], [2.16, 6.478, 0.764], [-2.16, 2.16, 0.764], [-2.16, 8.638, 2.29], [-6.478, 4.319, 2.29], [2.16, 4.319, 2.29], [2.16, 8.638, 2.29], [-2.16, 4.319, 2.29], [0.0, 4.319, 3.818], [0.0, 8.638, 3.818], [-4.319, 4.319, 3.818], [-4.319, 8.638, 3.818], [4.319, 8.638, 3.818], [0.0, 6.478, 5.344], [-4.319, 2.16, 5.344], [-4.319, 6.478, 5.344], [-4.319, 10.797, 5.344], [0.0, 2.16, 5.344], [-6.437, 6.445, 6.867], [2.154, 6.452, 6.863], [-2.183, 2.201, 6.835], [-2.16, 6.536, 6.907], [-2.175, 10.748, 6.905], [-6.296, 8.627, 8.375], [2.157, 8.661, 8.338], [-2.15, 4.342, 8.405], [-6.392, 4.274, 8.423], [-2.316, 8.643, 8.573], [0.104, 3.584, 9.57], [0.043, 0.743, 9.683], [-0.004, 8.793, 9.837], [-4.242, 4.17, 10.071], [-4.445, 8.524, 10.413], [-1.045, 10.471, 11.951], [-3.075, 6.238, 11.972], [0.152, 7.2, 12.01], [3.389, 8.237, 12.005], [-2.045, 2.926, 11.986], [1.233, 4.081, 12.039], [-6.371, 5.165, 12.04], [-4.206, 4.039, 13.017], [-5.248, 7.335, 13.089], [1.217, 9.425, 13.081], [0.125, 1.874, 13.127], [-0.983, 5.091, 13.129], [-3.088, 11.589, 13.208], [2.312, 6.182, 13.191], [-2.023, 8.343, 13.211], [-4.177, 9.432, 14.677], [0.137, 7.273, 14.772], [-0.937, 10.504, 14.754], [-3.107, 6.195, 14.757], [-6.352, 5.124, 14.773], [-2.03, 2.943, 14.76], [3.374, 8.367, 14.775], [1.195, 4.034, 14.782], [2.301, 6.188, 16.333], [-3.098, 11.585, 16.301], [-0.957, 5.103, 16.329], [-2.035, 8.356, 16.321], [-4.188, 4.037, 16.301], [-5.261, 7.286, 16.298], [1.211, 9.43, 16.318], [0.13, 1.875, 16.331], [-2.047, 2.944, 17.879], [3.371, 8.357, 17.902], [-6.333, 5.11, 17.888], [-0.94, 10.519, 17.877], [0.131, 7.273, 17.9], [1.217, 4.028, 17.889], [-4.183, 9.43, 17.918], [-3.122, 6.189, 17.868], [-4.186, 4.03, 19.473], [1.205, 9.442, 19.456], [0.134, 1.872, 19.437], [-3.092, 11.596, 19.434], [-2.032, 8.351, 19.43], [-0.969, 5.102, 19.43], [2.297, 6.189, 19.422], [-5.265, 7.267, 19.428]]}}], "notes_on_the_results": {"notes": ["in cell 1 the two interfaces together are rich in the semiconductor's anions, as the search could choose among a face's endings and add atoms; a real contact with fewer to draw on could have another barrier", "the chemical potentials given are in the middle of the range that the two crystals allow; the search could add or remove atoms at those, as if from a reservoir, and the interface energy includes what that gained; had the two crystals been their only source, with pure elements left over, the same cells would give about 0.1 J/m², or less if those elements reacted in turn", "at electron barriers under 0.11 eV the Fermi level is inside r²SCAN's own conduction band, whose electrons may hold the barrier up"]}, "run_times": ["structure search with the learned potential PET-MAD, 6 runs (92 to 193 atoms): 481 to 858 s each on 16 vCPUs (AMD EPYC, Intel Xeon).", "r²SCAN relaxation in our DFT code (143 atoms): 386 s on 16 vCPUs (AMD EPYC).", "r²SCAN single point in our DFT code (143 atoms): 487 s on 60 vCPUs (AMD EPYC)."]}